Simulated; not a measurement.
{"formula": "HfPd6Pt5", "space_group": "Immm", "property": "Bader charges", "method": {"name": "r²SCAN, with Bader's analysis of the density", "program": "our DFT code", "known_error": "In our tests on over 100 crystals, our DFT code's and VASP's mean charges of an element differed by 0.01 e in the median, and by about 0.3 e at most, in perchlorates, where our DFT code's match a calculation with all the electrons."}, "notes": ["Sites are numbered by element in the order of the structure's list, and are given only where an element's atoms differ by 0.05 e or more.", "A Bader charge is not an oxidation state: in a salt it's usually smaller, and in an alloy it also counts how the atoms share the space.", "Our own script averages the atoms' charges, and gives any maximum of the density on a bond between two like atoms of a non-metal or metalloid to those atoms.", "Electrons between the atoms, as in an electride, count as an atom's unless the density has a maximum there.", "The values leave out spin–orbit coupling."], "structure": {"cell": {"a": 3.929, "b": 7.946, "c": 11.828}, "sites": [["Hf", "2a", 0, 0, 0], ["Pd", "4h", 0, 0.2544, 0.5], ["Pd", "8l", 0, 0.2478, 0.1674], ["Pt", "2d", 0.5, 0, 0.5], ["Pt", "4i", 0, 0, 0.3389], ["Pt", "4j", 0.5, 0, 0.1661]], "relaxed_in": "r²SCAN", "starting_structure": "a calculated one from the Alexandria database"}, "values": {"mean_charges_e": {"Hf": 1.93, "Pd": -0.06, "Pt": -0.31}, "charges_of_unlike_sites_e": {"Pd1": -0.14, "Pd2": -0.03, "Pt1": -0.13, "Pt2": -0.18, "Pt3": -0.52}, "mean_basin_volumes_Å3": {"Hf": 11.6, "Pd": 14.7, "Pt": 17.0}}, "ground_state": {"method": "r²SCAN", "program": "our DFT code", "energy_above_hull_meV_per_atom": 38, "magnetic_order": "none"}, "run_times": {"this_property": ["Our DFT code, r²SCAN single point with Bader charges (12 atoms, 540 k-points): 25 s on 16 vCPUs (Intel Xeon)."]}}